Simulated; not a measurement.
{"formula": "CaGeN2", "space_group": "I-42d", "property": "point defect", "of": {"defect": "N vacancy"}, "method": {"name": "DD-RSH-CAM supercell at one k-point, with the atoms held where r²SCAN left them after a search in PBEsol, and corrected for its size", "program": "VASP 6.6.1, with our DFT code for the band gap and the permittivities, and pydefect 0.10.1 for the correction", "known_error": "Seven anion vacancies' levels were 0.2 eV from measured ones on average."}, "notes": ["Charges from +3 to −3 were calculated, in a supercell of 64 atoms whose images lie 10.5 Å apart. There, at one mean-value k-point, away from Γ, VASP relaxed 19 defect structures with PBEsol, and then, with r²SCAN, the best at each charge that the defect held. A relaxation stops, often at its first step in the second functional, once it is predicted to gain under 4 meV more in the first or 8 meV in the second, and that gain is counted. One that runs out of steps may have up to 50 meV left. The size correction (after Kumagai and Oba) uses a static permittivity of 12 to 21 by axis.", "The remaining notes are on the crystal's structure and ground state.", "A real form can lie above another if it is made at high pressure or temperature. DFT can also misrank two forms, as r²SCAN puts rutile above anatase, and hcp Co above bcc.", "The gap in r²SCAN is typically 20 to 30% too narrow, by our tests."], "caution": "Some of these results are doubtful; see the notes after them.", "structure": {"cell": {"a": 5.419, "c": 7.157}, "sites": [["Ca", "4a", 0, 0, 0], ["Ge", "4b", 0, 0, 0.5], ["N", "8d", 0.3295, 0.25, 0.125]], "relaxed_in": "r²SCAN", "starting_structure": "a calculated one from the Materials Project"}, "values": {"host_band_gap_eV": 4.5, "stable_charges": [3, 1, 0, -1], "further_charges_may_be_stable": true, "transition_levels": [{"charges": "+3/+1", "above_valence_band_eV": 0.99, "below_conduction_band_eV": 3.51}, {"charges": "+1/0", "above_valence_band_eV": 2.85, "below_conduction_band_eV": 1.66}, {"charges": "0/-1", "above_valence_band_eV": 2.93, "below_conduction_band_eV": 1.58}]}, "ground_state": {"method": "r²SCAN", "program": "our DFT code", "energy_above_hull_meV_per_atom": 7, "magnetic_order": "none"}, "notes_on_the_results": {"notes": ["The perfect crystal gains by a distortion that a defect or a carrier set off in another calculation, so it is probably unstable at 0 K, and these numbers are for the undistorted form.", "VASP then ran DD-RSH-CAM on seven of the defect's structures and on the perfect cell, with the atoms held. Those are the states that were stable in r²SCAN or might become so, and the hybrid hasn't tested any other charge. The valence-band top is the perfect cell's highest level, moved by r²SCAN's step from its k-point to the true top, and the gap of 4.5 eV is DD-RSH-CAM's by our DFT code. DD-RSH-CAM's share of exact exchange falls from 100% at short range to 19% at long range, which is the inverse of the crystal's electronic permittivity, and is half way between at 0.3 Å.", "As the Fermi level rises through the gap, the defect's charge goes from +3 to +1, then 0, then −1. (+3/+1) lies 0.99 eV above the valence-band top and 3.51 eV below the conduction-band bottom. It takes more than one electron at once, but there the charge +2 lies 0.06 eV higher, so near that a negative U isn't shown. (+1/0) lies 2.85 eV above the valence-band top and 1.66 eV below the conduction-band bottom. (0/−1) lies 2.93 eV above the valence-band top and 1.58 eV below the conduction-band bottom.", "Counting from the valence-band top, the study from r²SCAN's energies, in HSE06's gap of 4.0 eV, has (+3/+2) at 0.41 eV; (+2/+1) at 0.44 eV; (+1/0) at 2.32 eV; (0/−1) at 2.44 eV. That puts (+3/+2) 3.62 eV, (+2/+1) 3.58 eV, (+1/0) 1.71 eV and (0/−1) 1.59 eV below HSE06's conduction-band bottom.", "At a charge of +3, its 2 nearest Ge (at first 1.87 Å away) move about 0.35 Å outwards. At a charge of +1, its 2 nearest Ge (at first 1.87 Å away) move about 0.1 Å inwards. At a charge of 0, with one unpaired electron and 70% of the atoms' spin on two Ge and two N, its 2 nearest Ge (at first 1.87 Å away) move about 0.1 Å inwards. At a charge of −1, its 2 nearest Ge (at first 1.87 Å away) move about 0.1 Å inwards.", "At a charge of +2, DD-RSH-CAM leaves a force of 0.8 eV/Å, net of any in the perfect cell, on an atom of a localised state that misses being stable by 0.06 eV, so that state might gain up to some tenths of an eV by relaxing.", "The charge 0 is stable by only 0.04 eV, which is within this method's error, so it may not be stable at all.", "The remaining notes are on the crystal's structure and ground state.", "The crystal lies 7 meV per atom above another structure of this formula, one from our own calculations in space group Pca2_1."]}, "run_times": {"this_property": ["Our DFT code, r²SCAN DFPT permittivity and Born charges with their ground state (8 atoms, 5×5×5 k-mesh, further k-points of its own for the field's response): 20 s on 4 vCPUs (AMD EPYC).", "Our DFT code, RPA@r²SCAN dielectric matrix at one q-point with its ground state (8 atoms, 4 k-points, 943 empty bands, 150 eV screening cutoff): 12 s on 16 vCPUs (AMD EPYC).", "Our DFT code, DD-RSH-CAM single point (8 atoms, 75 k-points): 22 s on 16 vCPUs (AMD EPYC).", "Our DFT code, DD-RSH-CAM's screened stand-in single point with band energies (8 atoms, 75 k-points, bands at 1 k-point): 22 s on 16 vCPUs (AMD EPYC).", "Our DFT code, r²SCAN single point (8 atoms, 5×5×5 k-mesh): 6 s on 4 vCPUs (AMD EPYC).", "Our DFT code, HSE06 single point with band energies (8 atoms, 75 k-points, bands at 1 k-point): 15 s on 16 vCPUs (AMD EPYC).", "Our DFT code, r²SCAN single point with band energies (8 atoms, 6×6×6 k-mesh, bands at 4 k-points): 7 s on 4 vCPUs (AMD EPYC).", "Our DFT code, r²SCAN DFPT Γ-point phonons, permittivity and Born charges with their ground state (8 atoms, 5×5×5 k-mesh, further k-points of its own for the field's response): 15 s on 16 vCPUs (AMD EPYC).", "pydefect, finite-size charge corrections, 28 runs: 2 to 3 s each on 4 vCPUs, summing to 60 s.", "Its runs, timed or not, include those on the perfect crystal, and the semilocal search for the defect's structures."]}}